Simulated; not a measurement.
{"formula": "Ti4Sb", "space_group": "Imma", "property": "magnetic moments under pressure", "method": {"name": "r²SCAN, from cells of slightly less and more volume with the shape and atoms relaxed, at 0 K", "program": "dft", "known_error": "In our tests of r²SCAN on three strongly magnetic metals, the net moment's fall with pressure was within 12% of the measured one in two of them, but three times too small in YFe₂, and in 29 crystals whose d ln m/d ln V was 1 or more, another meta-GGA found no magnetic order in half, and typically differed by a factor of two in the rest."}, "notes": ["The values leave out spin–orbit coupling.", "The remaining notes are on the crystal's structure and ground state.", "r²SCAN can give a metal moments that are too large, or that the real one lacks, and can choose the wrong order."], "caution": "The crystal's structure or ground state is in some doubt; see the notes after the results.", "structure": {"cell": {"a": 4.624, "b": 5.585, "c": 13.53}, "sites": [["Ti", "4a", 0, 0, 0], ["Ti", "4e", 0, 0.25, 0.3979], ["Ti", "8h", 0, 0.0121, 0.198], ["Sb", "4e", 0, 0.25, 0.6108]], "relaxed_in": "r²SCAN", "starting_structure": "a calculated one from the Alexandria database"}, "values": {"log_moment_slope_with_log_volume": 5.9, "hydrostatic_bulk_modulus_GPa": 113}, "ground_state": {"method": "r²SCAN", "program": "dft", "energy_above_hull_meV_per_atom": 68, "magnetic_order": "ferrimagnetic", "kind_of_order_is_decided_in_this_method": false}, "notes_on_the_results": {"notes": ["With 2% less and more volume (steps of 0.02 in ln V), and the shape and atoms relaxed, in the same magnetic order, the pressure changes by +2.38 and −2.16 GPa, which is a bulk modulus of 113 GPa. Each 1% of volume changes a by 0.31%, b by 0.34% and c by 0.35%.", "The integral of the spin density's size, which is 0.44 μB per atom, changes by −11.92% when squeezed and by +11.69% when stretched, so d ln m/d ln V is 5.90. The net moment changes by +0.001 and −0.001 μB per formula unit.", "The remaining notes are on the crystal's structure and ground state.", "The magnetic order is undecided, since the lowest states are too close to rank with confidence."]}, "run_times": {"this_property": ["r²SCAN relaxation in a fixed cell, 6 runs (10 atoms, 540 k-points, spin-polarised): from 24 s (4 steps) to 70 s (3 steps) on 16 vCPUs, summing to 4.8 min."]}}